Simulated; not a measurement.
{"conductor": "NiSi (MnP type)", "space_group": "Pnma", "boundary": "(011) twin boundary", "disorientation_deg": 62, "guest": "S in place of Ni", "series": ["The resistance that guests add to the (011) twin boundary of NiSi (MnP type)", "The resistance that S adds to conductors' grain boundaries"], "method": "Landauer transmission at zero bias between two semi-infinite perfect crystals, from plane-wave PAW DFT in our DFT code, in r²SCAN, PBEsol and LAK (the meta-GGA of Lebeda, Aschebrock and Kümmel), all on one structure. The junction's potential comes from a slab of 140 atoms, with about 15 Å or more of each crystal, k-points that span 38 Å or more, a Gaussian smearing of 0.1 eV and no search for lower electronic states. Each crystal's potential comes from a bulk run of its own. The plane waves fade out smoothly around 480 eV in r²SCAN, 360 eV in PBEsol and 570 eV in LAK. The conductance per area, G, is averaged over the electrons' energies at 300 K, with the atoms at rest, and is summed over 850 inequivalent k-points in r²SCAN, which the program refined. With G₁ and G₂ the perfect crystals' ballistic conductances, the specific resistance is 1/G − (1/G₁ + 1/G₂)/2, a formula that takes the arriving electrons' directions to be randomised. 1 fΩ m² is 10⁻¹⁵ Ω m². Those sizes and methods are of the cell with 3.01 guests per nm². The clean boundary has the same cutoffs, in its own repeat.", "structure_found_by": "The clean boundary is flat, ordered and at 0 K. 854 trials on interatomic potentials, ranked by the learned potential PET-MAD, proposed its forms, at the crystal's own composition. r²SCAN relaxed the best in a periodic bicrystal, whose boundaries are about 14 Å apart, and this is the lowest that ended soundly, or the simplest that ties with it. It was then set between two perfect crystals at r²SCAN's lattice, which were held at the offset of that bicrystal's grains, and r²SCAN relaxed the 20 Å between them again, in a slab with about 7 Å or more of each. At 1.51 guests per nm², a learned potential proposed the guest's sites, r²SCAN relaxed 6 of them, and the lowest sound one was taken. Each denser cell starts from that site in a smaller repeat, with no new search, so it needn't be the lowest form at its coverage, and whether it would form wasn't calculated. Every cell was relaxed as a bicrystal with guests at one of its two boundaries, whose grains could part and slide, and then between perfect crystals as the clean one was. The guests are an ordered array, and not a random one. The dilute guest had no moment over 0.1 μB, so no cell has spin.", "tests": "On 15 ordered grain boundaries in 11 conductors, 25 Å of each crystal in the slab changed the resistance by at most 0.5%. Relaxing a region about 10 Å thicker around each of those boundaries changed its resistance by at most 2%. As a second code, SIESTA with TBtrans repeated 200 of our smaller ordered boundaries in PBEsol, on the same structures and by the same formula. Of those, 95 had a guest, and 183 were drawn at random. It gave no result on 2 more. Our DFT code's whole resistance differed from SIESTA's by a median 1.3%, and by at most 20%. In seven null tests, in which the guest was the host's own atom in a shaken supercell, the resistance came within 1.5% of the clean boundary's, and our margin for a real change is twice that. Without the refined run, what the guests add in the main method moved by a median 0.2% of the clean boundary's resistance, and by at most 3%, in 51 cells of 19 cases. A null test at copper's coherent twin was then 3.6% off, so without that run the margin is 7% at a boundary that reflects under a tenth.", "lab_check": "We found no usable measurement of what a known amount of an impurity adds to a boundary's resistance. On elemental metals' clean boundaries this method missed its lab check, as in earlier studies, since real polycrystals resisted up to several times as much.", "the_dilute_site": {"about": "In r²SCAN, PBEsol and RPBE, on r²SCAN's structures, scaled to each method's lattice, at a fixed length and at 0 K. A negative energy favours the boundary over the guest's lowest such site in the bulk. In 20 tests, twice the area moved such an energy by about 0.04 eV on average (3 to 6% of the mean size), and by 0.2 eV at most. The lab check above isn't of these energies.", "sort": "in place of Ni", "distance_from_the_boundary's_plane_A": 2.87, "segregation_energy_eV": {"r²SCAN": -0.33, "PBEsol": -0.25, "RPBE": -0.25}}, "by_coverage": [{"guests_per_nm2": 1.51, "guests'_spacing_along_their_rows_and_between_those_A": [8.3, 8.0], "doubts": ["Some of these results are doubtful; see the notes after them."], "results": {"r²SCAN": {"specific_resistance_fOhm_m2": 2.18, "conductance_per_fOhm_m2": 0.2526, "perfect_crystal's_ballistic_conductance_per_fOhm_m2": 0.563, "percent_of_channels_reflected": 55.1, "program's_estimate_of_the_k_sum's_error_in_the_conductance_percent": 0.7}, "PBEsol": {"specific_resistance_fOhm_m2": 2.1, "conductance_per_fOhm_m2": 0.2595, "perfect_crystal's_ballistic_conductance_per_fOhm_m2": 0.57, "percent_of_channels_reflected": 54.5, "program's_estimate_of_the_k_sum's_error_in_the_conductance_percent": 0.7}, "LAK": {"specific_resistance_fOhm_m2": 2.23, "conductance_per_fOhm_m2": 0.2485, "perfect_crystal's_ballistic_conductance_per_fOhm_m2": 0.559, "percent_of_channels_reflected": 55.5, "program's_estimate_of_the_k_sum's_error_in_the_conductance_percent": 0.7}}, "clean_boundary's_specific_resistance_fOhm_m2": {"r²SCAN": 1.84, "PBEsol": 1.78, "LAK": 1.89}, "added_resistance_fOhm_m2": {"r²SCAN": 0.35, "PBEsol": 0.32, "LAK": 0.35}, "added_as_percent_of_the_clean": {"r²SCAN": 19, "PBEsol": 18, "LAK": 19}, "agreement": "All 3 methods with a value have it raise the resistance, by 18% to 19%.", "in_r²SCAN": {"guest's_neighbours_within_1.25_times_its_shortest_bonds_A": {"Ni": [2.18], "Si": [2.2, 2.22, 2.22, 2.68]}, "widening_over_the_clean_boundary_A": 0.14, "grains'_slide_from_the_start_A": 0.04, "largest_change_in_a_distance_under_3.5_A_from_the_start_A": 0.04, "guest's_Bader_charge_e": -1.54}, "notes_on_the_results": {"doubts": ["In r²SCAN and PBEsol and LAK this cell or the clean one lacks the second, refined self-consistent run, so their difference is less sure."]}}, {"guests_per_nm2": 3.01, "guests'_spacing_along_their_rows_and_between_those_A": [5.1, 6.5], "doubts": ["Some of these results are doubtful; see the notes after them."], "results": {"r²SCAN": {"specific_resistance_fOhm_m2": 2.59, "conductance_per_fOhm_m2": 0.2289, "perfect_crystal's_ballistic_conductance_per_fOhm_m2": 0.563, "percent_of_channels_reflected": 59.3, "program's_estimate_of_the_k_sum's_error_in_the_conductance_percent": 0.6}, "PBEsol": {"specific_resistance_fOhm_m2": 2.49, "conductance_per_fOhm_m2": 0.2355, "perfect_crystal's_ballistic_conductance_per_fOhm_m2": 0.57, "percent_of_channels_reflected": 58.7, "program's_estimate_of_the_k_sum's_error_in_the_conductance_percent": 0.7}, "LAK": {"specific_resistance_fOhm_m2": 2.66, "conductance_per_fOhm_m2": 0.2249, "perfect_crystal's_ballistic_conductance_per_fOhm_m2": 0.559, "percent_of_channels_reflected": 59.8, "program's_estimate_of_the_k_sum's_error_in_the_conductance_percent": 0.6}}, "clean_boundary's_specific_resistance_fOhm_m2": {"r²SCAN": 1.84, "PBEsol": 1.78, "LAK": 1.89}, "added_resistance_fOhm_m2": {"r²SCAN": 0.75, "PBEsol": 0.71, "LAK": 0.77}, "added_as_percent_of_the_clean": {"r²SCAN": 41, "PBEsol": 40, "LAK": 41}, "agreement": "All 3 methods with a value have it raise the resistance, by 40% to 41%.", "in_r²SCAN": {"guest's_neighbours_within_1.25_times_its_shortest_bonds_A": {"Ni": [2.19], "Si": [2.2, 2.21, 2.28]}, "widening_over_the_clean_boundary_A": 0.35, "grains'_slide_from_the_start_A": 0.14, "largest_change_in_a_distance_under_3.5_A_from_the_start_A": 0.99, "guest's_Bader_charge_e": -1.45}, "notes_on_the_results": {"doubts": ["From its start at the searched site the grains slid by 0.1 Å, and neighbours' distances changed by up to 1.0 Å. So the boundary has changed its form, and the added resistance includes that.", "In r²SCAN and PBEsol and LAK this cell or the clean one lacks the second, refined self-consistent run, so their difference is less sure."]}}], "the_boundary": {"about": "In r²SCAN, for the clean boundary in the periodic bicrystal. A bond joins unlike atoms within 2.94 Å. An atom is disturbed if its neighbours lie, as a root mean square, over a tenth of the shortest bond from their places in either grain.", "lattice_constants_A": [5.111, 3.345, 5.569], "energy_J_m2": 0.279, "excess_volume_A3_per_A2": 0.04, "repeat's_area_A2": 33.2, "the_boundary's_plane_is": "a glide plane", "disturbed_atoms_per_nm2": 12.0, "net_bonds_missing_per_nm2": 0.0, "shortest_distances_A": {"bicrystal": {"Ni–Ni": 2.6, "Ni–Si": 2.22, "Si–Si": 2.59}, "bulk": {"Ni–Ni": 2.64, "Ni–Si": 2.26, "Si–Si": 2.65}}}, "structure_at_3.01_guests_per_nm2": {"guest's_place_among_the_atoms_between_counted_from_0": 19, "repeat_in_the_plane_A": [[5.111, 0.0, 0.0], [0.0, 6.4961, 0.0]], "lower_crystal": {"fills_the_heights_below_A": 4.285, "vectors_A": [[5.111, 0.0, 0.0], [0.0, 6.4961, 0.0], [0.0, 1.7221, 2.8673]], "atoms_A": [["Ni", -1.249, 1.077, 8.41], ["Ni", 1.228, 4.326, 8.41], ["Ni", 3.784, 3.742, 8.761], ["Ni", 1.307, 0.494, 8.761], ["Si", -0.374, 3.968, 6.674], ["Si", 0.354, 2.442, 9.541], ["Si", 2.909, 0.851, 10.497], ["Si", 2.181, 2.377, 7.63]]}, "atoms_between_A": [["Si", 2.902, 3.883, 4.761], ["Si", 2.171, 0.622, 4.774], ["Ni", 3.859, 5.814, 5.567], ["Ni", 1.23, 2.579, 5.559], ["Ni", 3.771, 1.977, 5.862], ["Ni", 1.306, 5.236, 5.893], ["Si", 0.301, 0.694, 6.684], ["Si", 4.724, 3.917, 6.646], ["Si", 2.219, 2.213, 7.633], ["Si", 2.921, 5.556, 7.676], ["Ni", 1.256, 4.152, 8.35], ["Ni", 1.295, 0.376, 8.676], ["Ni", 3.826, 3.571, 8.744], ["Ni", 3.832, 0.952, 8.728], ["Si", 4.82, 5.486, 9.411], ["Si", 0.419, 2.307, 9.67], ["Si", 2.35, 3.924, 10.388], ["Si", 2.258, 0.78, 10.722], ["Ni", 3.865, 2.33, 11.3], ["S", 4.395, 5.669, 11.574], ["Ni", 1.448, 5.412, 11.83], ["Ni", 1.341, 2.601, 11.905], ["Si", 4.835, 3.871, 12.763], ["Si", 0.284, 0.812, 12.797], ["Si", 3.005, 2.373, 13.555], ["Si", 2.311, 5.75, 13.842], ["Ni", 1.345, 3.734, 14.447], ["Ni", 3.98, 0.557, 14.596], ["Ni", 3.893, 4.308, 14.811], ["Ni", 1.416, 1.123, 14.894], ["Si", 0.441, 5.64, 15.617], ["Si", 4.843, 2.418, 15.684], ["Si", 2.297, 4.007, 16.554], ["Si", 3.016, 0.794, 16.644], ["Ni", 3.966, 5.311, 17.39], ["Ni", 1.334, 2.094, 17.406], ["Ni", 1.411, 5.898, 17.714], ["Ni", 3.89, 2.673, 17.77], ["Si", 4.851, 0.71, 18.513], ["Si", 0.471, 3.969, 18.52], ["Si", 3.007, 5.567, 19.468], ["Si", 2.286, 2.327, 19.488], ["Ni", 1.334, 0.374, 20.253], ["Ni", 3.97, 3.63, 20.256], ["Ni", 3.892, 0.956, 20.6], ["Ni", 1.414, 4.207, 20.613], ["Si", 0.458, 2.257, 21.386], ["Si", 4.846, 5.509, 21.386], ["Si", 2.289, 0.606, 22.339], ["Si", 3.018, 3.857, 22.342], ["Ni", 1.337, 5.155, 23.129], ["Ni", 3.969, 1.909, 23.123], ["Ni", 1.414, 2.491, 23.471], ["Ni", 3.893, 5.742, 23.47], ["Si", 4.844, 3.794, 24.251], ["Si", 0.462, 0.546, 24.251]], "upper_crystal": {"fills_the_heights_above_A": 24.73, "vectors_A": [[-5.111, 0.0, 0.0], [0.0, -6.4961, 0.0], [0.0, -1.7221, 2.8673]], "atoms_A": [["Ni", 6.448, 6.9, 20.254], ["Ni", 3.971, 3.652, 20.254], ["Ni", 1.416, 4.235, 20.604], ["Ni", 3.893, 7.483, 20.604], ["Si", 5.574, 4.009, 18.517], ["Si", 4.846, 5.535, 21.385], ["Si", 2.291, 7.126, 22.34], ["Si", 3.018, 5.6, 19.473]]}}, "run_times": ["r²SCAN relaxation between two leads, in our DFT code (96 atoms): 15 s on one H200.", "r²SCAN relaxation of a bicrystal and its third vector, in our DFT code, 4 runs (80 to 160 atoms): 22 to 344 s each on 32 vCPUs (AMD EPYC, Intel Xeon).", "r²SCAN relaxation between two leads, in our DFT code, 2 runs (96 to 192 atoms): 82 to 401 s each on 32 vCPUs (AMD EPYC, Intel Xeon).", "r²SCAN transmission in our DFT code, 3 runs (140 to 280 atoms): 1,315 to 6,029 s each on 32 vCPUs (AMD EPYC, AMD EPYC 9755, Intel Xeon).", "PBEsol transmission in our DFT code, 3 runs (140 to 280 atoms): 1,301 to 7,657 s each on 32 vCPUs (AMD EPYC 9755).", "LAK transmission in our DFT code, 2 runs (140 to 280 atoms): 3,112 to 14,444 s each on 32 vCPUs (AMD EPYC 9755, Intel Xeon).", "LAK transmission in our DFT code (140 atoms): 76 s on one H100."]}